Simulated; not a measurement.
{"material": "amorphous Si₁O₁.₇₁N₀.₁₉ on GaSb", "family": "amorphous insulators on silicon, germanium and other cubic channels", "design": {"channel": "GaSb", "host": "Si", "guest": null, "share": 0.4, "nitrogen": 0.1}, "what": "one periodic stack of amorphous Si₁O₁.₇₁N₀.₁₉ and GaSb(001), with two interfaces", "formula": "Ga48N12O116Sb40Si61", "method": "A stack is periodic, with two abrupt interfaces on GaSb(001), and has no native oxide, interlayer, hydrogen or fixed charge. Both of the channel's faces end in Ga. The insulator has just enough extra anions to take the electrons of the faces' cut bonds. The insulator was melted and quenched between the faces by the learned potential PET-MAD, with every mass set to 25 u, under restraints that keep the channel whole, its back bonds free of anions, the anions apart and the film unpolarised. Then r²SCAN relaxed it for up to about eight steps at one k-point, with the channel's inner planes held, and lined up the two sides by the potentials at their atoms. The insulator's edges are medians over 6 cells of the glass alone, which PET-MAD quenched and r²SCAN relaxed. They are from PBE0 with 1/ε∞ of exact exchange, in one snapshot of PET-MAD's zero-point and 300 K vibrations. The channel's edges are HSE06's at r²SCAN's lattice, with the valence edge raised as spin–orbit coupling raises r²SCAN's. The code is our DFT code, but for the channel's lattice and spin–orbit shift and the glass's ε∞, which are VASP's.", "check_against_measurements": {"summary": "This method failed its check, against internal photoemission from one group on 12 channels and photoemission from seven groups on silicon. Between channels, a change in the insulator's conduction edge over the channel's valence edge was 0.68 eV off (root mean square), where 0.5 was allowed and predicting no change gives 0.70. A change of insulator was 0.69 eV off for electrons, against 0.64, and 0.87 for holes, against 0.92. Without silica, both were about twice as far off as predicting no change. Against internal photoemission, the conduction edges of insulators other than silica lay 0.5 eV too low on silicon, on average, and 0.5 eV too high on germanium. Barriers for holes were 0.7 eV too high on average, and Al₂O₃'s and HfO₂'s on silicon 0.9 to 2.3 eV too high. Nine of the alloy channels weren't compared, SiGe among them. The channel's gap, which the barrier for electrons subtracts, is unchecked, as are the density, the permittivity and the bonds.", "properties": {}}, "caveats": ["The potential feels no long-range field, and it sets where the ions near the interface end up, and so the interface's dipole. Melting eight pairs again in r²SCAN moved their mean barriers by up to 0.7 eV, and the standard errors leave that out.", "A stack has a gap if r²SCAN gives it over 0.3 eV at its one k-point. The others are averaged in, and the mean is unsound if they are the majority.", "By our own rule, a cell is partly crystallised if its cations' strongest Bragg peak is over half a perfect crystal's. Glassy ones have 0.15 to 0.4 of it, and some lie between.", "The hybrid's gaps of these glasses can miss those of real films by about 2 eV either way. Silica's is 9.9 eV against a measured 8.9 (Afanas'ev and Stesmans, 2000)."], "this_stack": {"electron_barrier_ev": 4.436, "hole_barrier_ev": 3.594, "r2scan_gap_at_one_k_point_ev": 0.457}, "mean_of_all_stacks": {"electron_barrier_ev": 3.683, "hole_barrier_ev": 4.347, "percent_with_a_gap": 80.0}, "partly_crystallised": false, "strongest_bragg_peak_of_the_cations": 0.152, "mean_atom_of_the_channel_faces": {"bonds_to_insulator_anions": 1.938, "bonds_to_insulator_cations": 0.125, "bonds_along_the_face": 0.0, "share_with_under_four_bonds": 0.188}, "largest_force_left_ev_angstrom": 0.297, "quench_ps": 13.8, "structure_from_learned_potential": {"lattice_angstrom": [[12.272, 0.0, 0.0], [0.0, 12.272, 0.0], [0.0, 0.0, 34.611]], "sites_fractional": [["Ga", 0.0552, 0.0591, 0.4361], ["Ga", 0.2431, 0.2412, 0.4316], ["Ga", 0.9567, 0.4764, 0.4518], ["Ga", 0.2465, 0.747, 0.4425], ["Ga", 0.4407, 0.9554, 0.4536], ["Ga", 0.7749, 0.2788, 0.4489], ["Ga", 0.4495, 0.451, 0.4386], ["Ga", 0.7492, 0.7255, 0.4551], ["Sb", 0.1077, 0.3782, 0.399], ["Sb", 0.3782, 0.1075, 0.3984], ["Sb", 0.1193, 0.875, 0.4002], ["Sb", 0.364, 0.6148, 0.398], ["Sb", 0.6225, 0.3677, 0.4011], ["Sb", 0.8771, 0.1331, 0.4018], ["Sb", 0.6128, 0.8618, 0.4116], ["Sb", 0.8655, 0.6181, 0.4016], ["Ga", 0.9978, 0.2487, 0.3538], ["Ga", 0.2466, 0.9948, 0.3539], ["Ga", 0.9933, 0.7436, 0.3561], ["Ga", 0.2384, 0.4942, 0.354], ["Ga", 0.5015, 0.2426, 0.3552], ["Ga", 0.743, 0.9942, 0.3605], ["Ga", 0.5002, 0.747, 0.3577], ["Ga", 0.7437, 0.4971, 0.3556], ["Sb", 0.125, 0.125, 0.3102], ["Sb", 0.375, 0.375, 0.3102], ["Sb", 0.125, 0.625, 0.3102], ["Sb", 0.375, 0.875, 0.3102], ["Sb", 0.625, 0.125, 0.3102], ["Sb", 0.875, 0.375, 0.3102], ["Sb", 0.625, 0.625, 0.3102], ["Sb", 0.875, 0.875, 0.3102], ["Ga", 0.0, 0.0, 0.2659], ["Ga", 0.25, 0.25, 0.2659], ["Ga", 0.0, 0.5, 0.2659], ["Ga", 0.25, 0.75, 0.2659], ["Ga", 0.5, 0.0, 0.2659], ["Ga", 0.75, 0.25, 0.2659], ["Ga", 0.5, 0.5, 0.2659], ["Ga", 0.75, 0.75, 0.2659], ["Sb", 0.125, 0.375, 0.2216], ["Sb", 0.375, 0.125, 0.2216], ["Sb", 0.125, 0.875, 0.2216], ["Sb", 0.375, 0.625, 0.2216], ["Sb", 0.625, 0.375, 0.2216], ["Sb", 0.875, 0.125, 0.2216], ["Sb", 0.625, 0.875, 0.2216], ["Sb", 0.875, 0.625, 0.2216], ["Ga", 0.0, 0.25, 0.1773], ["Ga", 0.25, 0.0, 0.1773], ["Ga", 0.0, 0.75, 0.1773], ["Ga", 0.25, 0.5, 0.1773], ["Ga", 0.5, 0.25, 0.1773], ["Ga", 0.75, 0.0, 0.1773], ["Ga", 0.5, 0.75, 0.1773], ["Ga", 0.75, 0.5, 0.1773], ["Sb", 0.125, 0.125, 0.133], ["Sb", 0.375, 0.375, 0.133], ["Sb", 0.125, 0.625, 0.133], ["Sb", 0.375, 0.875, 0.133], ["Sb", 0.625, 0.125, 0.133], ["Sb", 0.875, 0.375, 0.133], ["Sb", 0.625, 0.625, 0.133], ["Sb", 0.875, 0.875, 0.133], ["Ga", 0.0024, 0.9977, 0.087], ["Ga", 0.2453, 0.251, 0.0871], ["Ga", 0.0113, 0.4885, 0.0866], ["Ga", 0.2507, 0.748, 0.0908], ["Ga", 0.5117, 0.9926, 0.0913], ["Ga", 0.7588, 0.2431, 0.0909], ["Ga", 0.4988, 0.4995, 0.0925], ["Ga", 0.7672, 0.7378, 0.0909], ["Sb", 0.1366, 0.3782, 0.0348], ["Sb", 0.3764, 0.1076, 0.0498], ["Sb", 0.1344, 0.8613, 0.0417], ["Sb", 0.3782, 0.6242, 0.0487], ["Sb", 0.6386, 0.3875, 0.053], ["Sb", 0.904, 0.1523, 0.0463], ["Sb", 0.6644, 0.8862, 0.0513], ["Sb", 0.8878, 0.6183, 0.0439], ["Ga", 0.9745, 0.3134, 0.9848], ["Ga", 0.3113, 0.9413, 0.0067], ["Ga", 0.026, 0.7184, 0.9955], ["Ga", 0.2496, 0.5427, 0.9923], ["Ga", 0.4898, 0.2672, 0.0244], ["Ga", 0.8004, 0.0094, 0.0061], ["Ga", 0.5356, 0.7439, 0.0207], ["Ga", 0.725, 0.5345, 0.0042], ["O", 0.0789, 0.6419, 0.7666], ["Si", 0.6296, 0.0627, 0.722], ["O", 0.8028, 0.7904, 0.5005], ["O", 0.7344, 0.1782, 0.4837], ["O", 0.5767, 0.4993, 0.8655], ["O", 0.1376, 0.8, 0.6266], ["N", 0.46, 0.9508, 0.9195], ["O", 0.0362, 0.7836, 0.561], ["O", 0.6155, 0.085, 0.8857], ["O", 0.8989, 0.992, 0.9672], ["N", 0.9247, 0.0572, 0.7039], ["O", 0.8756, 0.6617, 0.7078], ["O", 0.6344, 0.6623, 0.768], ["O", 0.1101, 0.9954, 0.7494], ["O", 0.4501, 0.0082, 0.6719], ["Si", 0.5197, 0.3835, 0.8689], ["Si", 0.0203, 0.8213, 0.8432], ["O", 0.7219, 0.4806, 0.9553], ["O", 0.445, 0.0154, 0.5014], ["Si", 0.6512, 0.7061, 0.9429], ["N", 0.7299, 0.1202, 0.746], ["Si", 0.5253, 0.6178, 0.8729], ["O", 0.4406, 0.6663, 0.7392], ["Si", 0.8943, 0.228, 0.9032], ["Si", 0.5097, 0.0343, 0.5401], ["O", 0.8366, 0.4657, 0.6787], ["O", 0.3304, 0.7769, 0.924], ["O", 0.3399, 0.3359, 0.4607], ["O", 0.4596, 0.9563, 0.5743], ["O", 0.8659, 0.3782, 0.484], ["O", 0.2374, 0.5691, 0.726], ["Si", 0.4906, 0.299, 0.9445], ["Si", 0.061, 0.5286, 0.9328], ["O", 0.02, 0.6254, 0.6126], ["O", 0.5115, 0.5079, 0.4808], ["O", 0.2136, 0.1408, 0.594], ["Si", 0.5301, 0.072, 0.9202], ["O", 0.1658, 0.1393, 0.8606], ["O", 0.748, 0.5558, 0.8201], ["N", 0.3608, 0.3068, 0.5975], ["Si", 0.6636, 0.5604, 0.5789], ["Si", 0.5462, 0.0568, 0.6449], ["O", 0.1132, 0.6026, 0.9708], ["Si", 0.5695, 0.6483, 0.6573], ["O", 0.5144, 0.3153, 0.6547], ["O", 0.9599, 0.3376, 0.6386], ["Si", 0.902, 0.7129, 0.9176], ["O", 0.256, 0.9561, 0.8846], ["O", 0.2132, 0.559, 0.8236], ["Si", 0.8699, 0.7931, 0.7071], ["O", 0.4579, 0.1785, 0.9284], ["Si", 0.7875, 0.1026, 0.7904], ["Si", 0.7207, 0.3339, 0.5916], ["Si", 0.7782, 0.4518, 0.7926], ["O", 0.0046, 0.1795, 0.5917], ["O", 0.0342, 0.4619, 0.8436], ["O", 0.7507, 0.5988, 0.4872], ["O", 0.9516, 0.829, 0.8042], ["O", 0.5894, 0.7778, 0.6604], ["Si", 0.0184, 0.3113, 0.5979], ["Si", 0.3761, 0.8504, 0.5756], ["O", 0.9683, 0.1997, 0.9449], ["O", 0.7682, 0.696, 0.9216], ["O", 0.6391, 0.9683, 0.6349], ["O", 0.6129, 0.291, 0.8699], ["O", 0.2984, 0.2177, 0.807], ["O", 0.9887, 0.8477, 0.707], ["O", 0.5803, 0.6915, 0.8406], ["Si", 0.1612, 0.4783, 0.8557], ["O", 0.5242, 0.4807, 0.7522], ["Si", 0.4026, 0.0323, 0.7151], ["N", 0.6075, 0.1167, 0.5453], ["O", 0.6725, 0.3724, 0.7875], ["O", 0.9444, 0.7778, 0.8796], ["O", 0.0272, 0.4121, 0.9494], ["N", 0.219, 0.2718, 0.5289], ["Si", 0.6738, 0.2171, 0.5231], ["N", 0.2445, 0.8628, 0.5574], ["O", 0.5079, 0.0658, 0.7413], ["O", 0.0503, 0.5594, 0.4782], ["O", 0.5903, 0.3152, 0.5867], ["O", 0.075, 0.0271, 0.9197], ["Si", 0.2148, 0.009, 0.7208], ["O", 0.6399, 0.8355, 0.954], ["O", 0.1449, 0.342, 0.5997], ["Si", 0.3372, 0.7023, 0.6482], ["O", 0.4578, 0.8654, 0.9936], ["O", 0.96, 0.3784, 0.5624], ["O", 0.5039, 0.1409, 0.6147], ["O", 0.2393, 0.6246, 0.633], ["O", 0.8655, 0.2714, 0.7064], ["Si", 0.6722, 0.8765, 0.6674], ["O", 0.0814, 0.2767, 0.8087], ["Si", 0.1551, 0.58, 0.5047], ["Si", 0.5364, 0.9139, 0.9586], ["O", 0.4217, 0.326, 0.9831], ["Si", 0.8859, 0.5324, 0.7142], ["Si", 0.191, 0.2449, 0.8329], ["O", 0.5013, 0.156, 0.8267], ["O", 0.2157, 0.3562, 0.8582], ["O", 0.1182, 0.586, 0.5496], ["Si", 0.3, 0.3658, 0.506], ["Si", 0.0982, 0.0913, 0.58], ["Si", 0.8554, 0.3399, 0.6661], ["O", 0.4824, 0.2806, 0.7662], ["Si", 0.8284, 0.8542, 0.7915], ["O", 0.3749, 0.8004, 0.6189], ["O", 0.6082, 0.3298, 0.5094], ["O", 0.8227, 0.3234, 0.99], ["N", 0.149, 0.1517, 0.462], ["Si", 0.9559, 0.062, 0.9341], ["O", 0.7502, 0.4625, 0.5867], ["O", 0.7123, 0.6694, 0.5598], ["O", 0.6456, 0.9389, 0.708], ["Si", 0.5533, 0.6022, 0.7385], ["O", 0.2683, 0.9587, 0.9582], ["Si", 0.2939, 0.7961, 0.5151], ["O", 0.4356, 0.3582, 0.8348], ["N", 0.2159, 0.7009, 0.4935], ["O", 0.3249, 0.9327, 0.7307], ["Si", 0.141, 0.0192, 0.878], ["N", 0.781, 0.2691, 0.5519], ["Si", 0.4806, 0.2745, 0.6102], ["O", 0.4623, 0.385, 0.9114], ["Si", 0.9847, 0.3461, 0.8297], ["Si", 0.1171, 0.6743, 0.6394], ["Si", 0.1712, 0.6674, 0.7993], ["O", 0.41, 0.7718, 0.5387], ["O", 0.8703, 0.3734, 0.8105], ["O", 0.8094, 0.8293, 0.7469], ["O", 0.0868, 0.6608, 0.6846], ["O", 0.4113, 0.3823, 0.5291], ["O", 0.3481, 0.5804, 0.9553], ["O", 0.6134, 0.5964, 0.6974], ["O", 0.1415, 0.9873, 0.6823], ["O", 0.0134, 0.4954, 0.721], ["O", 0.8994, 0.1627, 0.7763], ["O", 0.1065, 0.0782, 0.5334], ["O", 0.906, 0.6261, 0.5432], ["O", 0.9456, 0.7725, 0.9565], ["O", 0.7952, 0.3048, 0.9149], ["O", 0.7548, 0.7739, 0.8177], ["O", 0.5655, 0.5138, 0.5532], ["O", 0.6198, 0.291, 0.9582], ["Si", 0.529, 0.4332, 0.5186], ["Si", 0.5798, 0.3631, 0.754], ["Si", 0.8972, 0.3143, 0.5273], ["O", 0.7951, 0.832, 0.6706], ["Si", 0.6152, 0.1714, 0.85], ["O", 0.2409, 0.482, 0.5007], ["O", 0.0639, 0.9428, 0.8526], ["Si", 0.8673, 0.1534, 0.7283], ["O", 0.298, 0.1169, 0.7166], ["Si", 0.0154, 0.6532, 0.5661], ["Si", 0.3264, 0.9095, 0.9201], ["N", 0.7395, 0.2989, 0.6415], ["O", 0.9537, 0.5912, 0.9178], ["O", 0.0733, 0.9724, 0.5962], ["O", 0.2685, 0.725, 0.7744], ["O", 0.6156, 0.1379, 0.6797], ["O", 0.7988, 0.9773, 0.804], ["N", 0.5374, 0.6667, 0.9197], ["Si", 0.1054, 0.59, 0.7235], ["Si", 0.6812, 0.6682, 0.811], ["O", 0.9627, 0.2758, 0.869], ["O", 0.4412, 0.6246, 0.6544], ["O", 0.3297, 0.8565, 0.4723], ["O", 0.5922, 0.0368, 0.9624], ["O", 0.8724, 0.0968, 0.8989], ["O", 0.1566, 0.526, 0.9002], ["O", 0.8175, 0.5015, 0.7525], ["Si", 0.3919, 0.6596, 0.922], ["Si", 0.028, 0.9757, 0.7089], ["Si", 0.2446, 0.2673, 0.5813], ["Si", 0.4258, 0.2512, 0.8069], ["Si", 0.7955, 0.6734, 0.523], ["Si", 0.3128, 0.6806, 0.7321], ["O", 0.9923, 0.2357, 0.51], ["O", 0.7258, 0.1601, 0.8264], ["O", 0.6391, 0.6585, 0.989], ["O", 0.6393, 0.3264, 0.7146], ["O", 0.3916, 0.6131, 0.8773], ["Si", 0.1185, 0.1891, 0.508], ["O", 0.6283, 0.5937, 0.6219], ["Si", 0.1247, 0.8567, 0.5841], ["O", 0.1223, 0.7417, 0.8344], ["Si", 0.6297, 0.2793, 0.6714], ["Si", 0.74, 0.3509, 0.9541], ["O", 0.3032, 0.7471, 0.6914]]}, "structure_after_r2scan": {"lattice_angstrom": [[12.272, 0.0, 0.0], [0.0, 12.272, 0.0], [0.0, 0.0, 34.611]], "sites_fractional": [["Ga", 0.0459, 0.0651, 0.4323], ["Ga", 0.2352, 0.2503, 0.4263], ["Ga", 0.8958, 0.5213, 0.4606], ["Ga", 0.2403, 0.7482, 0.4379], ["Ga", 0.4293, 0.9603, 0.4508], ["Ga", 0.7658, 0.2855, 0.4453], ["Ga", 0.4416, 0.4566, 0.4368], ["Ga", 0.7525, 0.7403, 0.4469], ["Sb", 0.1027, 0.3928, 0.3981], ["Sb", 0.3729, 0.1121, 0.3973], ["Sb", 0.1149, 0.8806, 0.3985], ["Sb", 0.3587, 0.6167, 0.3953], ["Sb", 0.6148, 0.3745, 0.3996], ["Sb", 0.8709, 0.1414, 0.3994], ["Sb", 0.6047, 0.8681, 0.4102], ["Sb", 0.8626, 0.6242, 0.395], ["Ga", 0.0036, 0.2545, 0.3535], ["Ga", 0.2463, 0.9957, 0.3528], ["Ga", 0.9976, 0.7483, 0.3539], ["Ga", 0.2367, 0.4903, 0.3523], ["Ga", 0.5008, 0.2423, 0.3547], ["Ga", 0.7422, 0.9969, 0.3598], ["Ga", 0.4988, 0.7465, 0.3571], ["Ga", 0.739, 0.4946, 0.3534], ["Sb", 0.125, 0.125, 0.3102], ["Sb", 0.375, 0.375, 0.3102], ["Sb", 0.125, 0.625, 0.3102], ["Sb", 0.375, 0.875, 0.3102], ["Sb", 0.625, 0.125, 0.3102], ["Sb", 0.875, 0.375, 0.3102], ["Sb", 0.625, 0.625, 0.3102], ["Sb", 0.875, 0.875, 0.3102], ["Ga", 0.0, 0.0, 0.2659], ["Ga", 0.25, 0.25, 0.2659], ["Ga", 0.0, 0.5, 0.2659], ["Ga", 0.25, 0.75, 0.2659], ["Ga", 0.5, 0.0, 0.2659], ["Ga", 0.75, 0.25, 0.2659], ["Ga", 0.5, 0.5, 0.2659], ["Ga", 0.75, 0.75, 0.2659], ["Sb", 0.125, 0.375, 0.2216], ["Sb", 0.375, 0.125, 0.2216], ["Sb", 0.125, 0.875, 0.2216], ["Sb", 0.375, 0.625, 0.2216], ["Sb", 0.625, 0.375, 0.2216], ["Sb", 0.875, 0.125, 0.2216], ["Sb", 0.625, 0.875, 0.2216], ["Sb", 0.875, 0.625, 0.2216], ["Ga", 0.0, 0.25, 0.1773], ["Ga", 0.25, 0.0, 0.1773], ["Ga", 0.0, 0.75, 0.1773], ["Ga", 0.25, 0.5, 0.1773], ["Ga", 0.5, 0.25, 0.1773], ["Ga", 0.75, 0.0, 0.1773], ["Ga", 0.5, 0.75, 0.1773], ["Ga", 0.75, 0.5, 0.1773], ["Sb", 0.125, 0.125, 0.133], ["Sb", 0.375, 0.375, 0.133], ["Sb", 0.125, 0.625, 0.133], ["Sb", 0.375, 0.875, 0.133], ["Sb", 0.625, 0.125, 0.133], ["Sb", 0.875, 0.375, 0.133], ["Sb", 0.625, 0.625, 0.133], ["Sb", 0.875, 0.875, 0.133], ["Ga", 0.9991, 0.0014, 0.0868], ["Ga", 0.2408, 0.2547, 0.0857], ["Ga", 0.0061, 0.4939, 0.0852], ["Ga", 0.2485, 0.7497, 0.0899], ["Ga", 0.5068, 0.9986, 0.0905], ["Ga", 0.7562, 0.2469, 0.0898], ["Ga", 0.4967, 0.5016, 0.0913], ["Ga", 0.7628, 0.7441, 0.0898], ["Sb", 0.1311, 0.3873, 0.0315], ["Sb", 0.3742, 0.115, 0.0469], ["Sb", 0.1295, 0.8641, 0.0408], ["Sb", 0.3765, 0.6289, 0.046], ["Sb", 0.6382, 0.3945, 0.0497], ["Sb", 0.9044, 0.1581, 0.0446], ["Sb", 0.6596, 0.8933, 0.0489], ["Sb", 0.8804, 0.6248, 0.0411], ["Ga", 0.9694, 0.3305, 0.9801], ["Ga", 0.2981, 0.9527, 0.004], ["Ga", 0.0172, 0.7301, 0.9927], ["Ga", 0.244, 0.5581, 0.9886], ["Ga", 0.4837, 0.2797, 0.0219], ["Ga", 0.7957, 0.0202, 0.0041], ["Ga", 0.5276, 0.7561, 0.0175], ["Ga", 0.7146, 0.5487, 0.0], ["O", 0.066, 0.6593, 0.7627], ["Si", 0.6098, 0.074, 0.719], ["O", 0.795, 0.7938, 0.4945], ["O", 0.7097, 0.1907, 0.4787], ["O", 0.5673, 0.5136, 0.8614], ["O", 0.1243, 0.8095, 0.6218], ["N", 0.4464, 0.9698, 0.9181], ["O", 0.0296, 0.7841, 0.5549], ["O", 0.6029, 0.1015, 0.8853], ["O", 0.8811, 0.0105, 0.9613], ["N", 0.9009, 0.0697, 0.6982], ["O", 0.862, 0.6733, 0.7018], ["O", 0.6254, 0.6745, 0.7609], ["O", 0.0888, 0.0106, 0.7425], ["O", 0.4312, 0.0193, 0.6672], ["Si", 0.5091, 0.3987, 0.8663], ["Si", 0.0094, 0.8422, 0.8395], ["O", 0.7153, 0.4958, 0.951], ["O", 0.4274, 0.021, 0.498], ["Si", 0.6416, 0.7247, 0.9385], ["N", 0.7092, 0.134, 0.7426], ["Si", 0.5153, 0.6324, 0.8678], ["O", 0.4286, 0.6712, 0.7341], ["Si", 0.8844, 0.2463, 0.8985], ["Si", 0.4931, 0.0404, 0.5367], ["O", 0.8301, 0.4772, 0.6721], ["O", 0.3204, 0.7936, 0.917], ["O", 0.3337, 0.3433, 0.4568], ["O", 0.4453, 0.96, 0.5702], ["O", 0.8451, 0.3868, 0.482], ["O", 0.2234, 0.5797, 0.7224], ["Si", 0.4819, 0.318, 0.9425], ["Si", 0.0517, 0.5467, 0.9288], ["O", 0.0122, 0.6313, 0.6092], ["O", 0.5098, 0.5175, 0.4773], ["O", 0.1985, 0.1431, 0.5856], ["Si", 0.5166, 0.0903, 0.9199], ["O", 0.1533, 0.1586, 0.8577], ["O", 0.7346, 0.5652, 0.8136], ["N", 0.3495, 0.307, 0.5886], ["Si", 0.6481, 0.5701, 0.5744], ["Si", 0.5307, 0.0644, 0.6415], ["O", 0.1058, 0.617, 0.9668], ["Si", 0.557, 0.6563, 0.6532], ["O", 0.4967, 0.32, 0.6498], ["O", 0.9441, 0.3367, 0.6343], ["Si", 0.8942, 0.7333, 0.9146], ["O", 0.2459, 0.9772, 0.8817], ["O", 0.2019, 0.5778, 0.8191], ["Si", 0.8554, 0.8049, 0.7022], ["O", 0.4454, 0.1981, 0.9264], ["Si", 0.7682, 0.114, 0.7868], ["Si", 0.7045, 0.3422, 0.5878], ["Si", 0.7667, 0.4613, 0.7866], ["O", 0.989, 0.1838, 0.5847], ["O", 0.024, 0.4799, 0.8378], ["O", 0.7714, 0.5984, 0.4803], ["O", 0.9385, 0.85, 0.8009], ["O", 0.5687, 0.7858, 0.6604], ["Si", 0.004, 0.3138, 0.5939], ["Si", 0.3635, 0.8538, 0.5712], ["O", 0.9592, 0.2167, 0.9395], ["O", 0.7601, 0.7177, 0.9178], ["O", 0.6206, 0.9729, 0.6314], ["O", 0.6015, 0.3057, 0.8665], ["O", 0.2864, 0.2323, 0.8036], ["O", 0.9726, 0.8616, 0.6987], ["O", 0.5646, 0.7007, 0.8328], ["Si", 0.1499, 0.4968, 0.8513], ["O", 0.5139, 0.4892, 0.7497], ["Si", 0.3815, 0.0442, 0.71], ["N", 0.593, 0.1202, 0.54], ["O", 0.6645, 0.3775, 0.7826], ["O", 0.9357, 0.7996, 0.8764], ["O", 0.0163, 0.4289, 0.9435], ["N", 0.2027, 0.2805, 0.5227], ["Si", 0.6517, 0.2263, 0.5193], ["N", 0.2329, 0.8673, 0.5522], ["O", 0.4864, 0.0764, 0.7365], ["O", 0.0228, 0.5853, 0.4728], ["O", 0.5753, 0.3218, 0.5825], ["O", 0.0614, 0.0421, 0.9157], ["Si", 0.1932, 0.0246, 0.7139], ["O", 0.6272, 0.8534, 0.95], ["O", 0.1309, 0.3433, 0.5948], ["Si", 0.3277, 0.7061, 0.6438], ["O", 0.4454, 0.8746, 0.9904], ["O", 0.9452, 0.3825, 0.5586], ["O", 0.4923, 0.1455, 0.6096], ["O", 0.2265, 0.6329, 0.6286], ["O", 0.8462, 0.2837, 0.7031], ["Si", 0.6528, 0.8848, 0.6653], ["O", 0.0715, 0.2926, 0.8039], ["Si", 0.1328, 0.5874, 0.4982], ["Si", 0.5233, 0.9298, 0.9569], ["O", 0.4165, 0.3458, 0.9815], ["Si", 0.8725, 0.5441, 0.7089], ["Si", 0.1794, 0.262, 0.8294], ["O", 0.4875, 0.1681, 0.8254], ["O", 0.2045, 0.375, 0.8533], ["O", 0.1032, 0.5836, 0.5437], ["Si", 0.2776, 0.3787, 0.4997], ["Si", 0.0817, 0.0956, 0.5725], ["Si", 0.8402, 0.3484, 0.6622], ["O", 0.4705, 0.2891, 0.764], ["Si", 0.8148, 0.8667, 0.7875], ["O", 0.3633, 0.8033, 0.614], ["O", 0.5751, 0.3341, 0.5074], ["O", 0.8173, 0.3354, 0.9849], ["N", 0.1363, 0.1637, 0.4557], ["Si", 0.9426, 0.0798, 0.9293], ["O", 0.7335, 0.4713, 0.5819], ["O", 0.6921, 0.671, 0.5486], ["O", 0.628, 0.9505, 0.7051], ["Si", 0.5421, 0.6084, 0.7339], ["O", 0.2519, 0.9662, 0.9557], ["Si", 0.2826, 0.7982, 0.5108], ["O", 0.4248, 0.3725, 0.8321], ["N", 0.2058, 0.7026, 0.4886], ["O", 0.3009, 0.9449, 0.7234], ["Si", 0.1303, 0.0378, 0.8748], ["N", 0.7614, 0.2785, 0.5471], ["Si", 0.4659, 0.2782, 0.6054], ["O", 0.453, 0.4027, 0.9089], ["Si", 0.9752, 0.3632, 0.8247], ["Si", 0.1064, 0.6851, 0.6363], ["Si", 0.1593, 0.6858, 0.7952], ["O", 0.3988, 0.7756, 0.5341], ["O", 0.8641, 0.3879, 0.803], ["O", 0.7999, 0.8416, 0.7425], ["O", 0.076, 0.6746, 0.6813], ["O", 0.3793, 0.4204, 0.5241], ["O", 0.3382, 0.6011, 0.9508], ["O", 0.5986, 0.5961, 0.692], ["O", 0.119, 0.0069, 0.6752], ["O", 0.9998, 0.5096, 0.7172], ["O", 0.8811, 0.1706, 0.772], ["O", 0.0883, 0.0861, 0.5256], ["O", 0.8935, 0.6319, 0.542], ["O", 0.9393, 0.7896, 0.9537], ["O", 0.7852, 0.3228, 0.91], ["O", 0.7441, 0.7812, 0.8122], ["O", 0.5447, 0.5217, 0.552], ["O", 0.6121, 0.3074, 0.954], ["Si", 0.5068, 0.4454, 0.5165], ["Si", 0.5674, 0.3704, 0.751], ["Si", 0.8803, 0.3191, 0.5241], ["O", 0.7756, 0.8405, 0.6665], ["Si", 0.6018, 0.184, 0.8486], ["O", 0.2032, 0.4812, 0.4867], ["O", 0.056, 0.9633, 0.8474], ["Si", 0.8473, 0.1641, 0.7245], ["O", 0.2786, 0.1306, 0.7099], ["Si", 0.0075, 0.6557, 0.563], ["Si", 0.314, 0.926, 0.9171], ["N", 0.723, 0.3097, 0.6376], ["O", 0.946, 0.6116, 0.9135], ["O", 0.0551, 0.9764, 0.5876], ["O", 0.2567, 0.7398, 0.7691], ["O", 0.5997, 0.1462, 0.6755], ["O", 0.775, 0.9874, 0.7989], ["N", 0.5293, 0.6862, 0.9136], ["Si", 0.092, 0.6035, 0.7204], ["Si", 0.6685, 0.6778, 0.8047], ["O", 0.951, 0.2948, 0.8639], ["O", 0.4307, 0.6261, 0.6474], ["O", 0.3214, 0.8571, 0.4676], ["O", 0.5772, 0.0533, 0.9617], ["O", 0.863, 0.1154, 0.8931], ["O", 0.1455, 0.5444, 0.8954], ["O", 0.7985, 0.5104, 0.7453], ["Si", 0.3832, 0.6774, 0.917], ["Si", 0.0065, 0.9912, 0.7025], ["Si", 0.2303, 0.2707, 0.5751], ["Si", 0.4142, 0.2639, 0.8051], ["Si", 0.7908, 0.6793, 0.5183], ["Si", 0.3011, 0.6893, 0.728], ["O", 0.974, 0.2445, 0.5034], ["O", 0.7097, 0.1707, 0.8234], ["O", 0.629, 0.6732, 0.9837], ["O", 0.6196, 0.3362, 0.71], ["O", 0.382, 0.6272, 0.8727], ["Si", 0.1015, 0.1995, 0.5016], ["O", 0.623, 0.6195, 0.6162], ["Si", 0.1128, 0.8618, 0.5787], ["O", 0.1106, 0.7625, 0.8293], ["Si", 0.6124, 0.2879, 0.6672], ["Si", 0.7328, 0.3659, 0.9502], ["O", 0.2956, 0.7531, 0.6865]]}, "definitions": "The barrier for holes is the channel's valence edge less the insulator's, and that for electrons is the insulator's conduction edge less the channel's. By our own rule, the glass's valence edge passes over one filled level for every 20 anions, which in oxides usually puts it 0.2 to 0.7 eV under the highest, and with nitrogen can put it further. Its conduction edge passes over up to as many empty levels that are spread over fewer than ten atoms.", "run_times": ["r²SCAN and HSE06 on the channel's crystal in our DFT code (8 atoms): 64 s on 16 vCPUs (AMD EPYC).", "melt, quench and vibrations of the glass with PET-MAD, 6 runs (119 atoms): 1,652 to 2,579 s each on 4 vCPUs (AMD EPYC).", "r²SCAN relaxation of the glass in our DFT code, 6 runs (119 atoms): 101 to 241 s each on 16 vCPUs (AMD EPYC, Intel Xeon).", "levels of the glass in our DFT code, once with HSE06 and twice with dielectric-dependent PBE0, 6 runs (119 atoms): 208 to 285 s each on 16 vCPUs (AMD EPYC).", "melt and quench of the insulator on the channel with PET-MAD, 10 runs (277 atoms): 861 to 5,136 s each on 16 vCPUs (AMD EPYC, Intel Xeon).", "r²SCAN relaxation of the stack in our DFT code, 10 runs (277 atoms): 436 to 780 s each on 16 vCPUs (AMD EPYC, Intel Xeon)."]}